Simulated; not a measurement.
{"formula": "Mg3ZnO4", "space_group": "Pmmm", "property": "point defect", "of": {"defect": "Li on Zn's site"}, "method": {"name": "DD-RSH-CAM supercell at one k-point, with the atoms held where r²SCAN left them after a search in PBEsol, and corrected for its size", "program": "VASP 6.6.1, with our DFT code for the band gap and the permittivities, and pydefect 0.10.1 for the correction", "known_error": "Four deep acceptors' levels were 0.4 to 1.2 eV deeper than measured."}, "notes": ["Charges from +1 to −1 were calculated, in a supercell of 96 atoms whose images lie 10.3 Å apart. There, at one mean-value k-point, away from Γ, VASP relaxed nine defect structures with PBEsol, and then, with r²SCAN, the best at each charge that the defect held. A relaxation stops, often at its first step in the second functional, once it is predicted to gain under 4 meV more in the first or 8 meV in the second, and that gain is counted. One that runs out of steps may have up to 50 meV left. The size correction (after Kumagai and Oba) uses a static permittivity of 11.9 to 13.0 by axis.", "This Li has no valence electron left to give once the defect's charge is −1, so at +1 the further holes are on the host's atoms. Only the nearest neighbours are listed, so longer bonds may be left out.", "The remaining notes are on the crystal's structure and ground state.", "The gap in r²SCAN is typically 20 to 30% too narrow, by our tests."], "caution": "Some of these results are doubtful; see the notes after them.", "values": {"host_band_gap_eV": 6.8, "stable_charges": [1, 0, -1], "further_charges_may_be_stable": true, "transition_levels": [{"charges": "+1/0", "above_valence_band_eV": 0.93, "below_conduction_band_eV": 5.87}, {"charges": "0/-1", "above_valence_band_eV": 1.06, "below_conduction_band_eV": 5.73}]}, "structure": {"cell": {"a": 2.988, "b": 4.219, "c": 5.968}, "sites": [["Mg", "1a", 0, 0, 0], ["Mg", "2t", 0.5, 0.5, 0.2501], ["Zn", "1c", 0, 0, 0.5], ["O", "1e", 0, 0.5, 0], ["O", "1g", 0, 0.5, 0.5], ["O", "2s", 0.5, 0, 0.2447]], "relaxed_in": "r²SCAN", "starting_structure": "a calculated one from the Alexandria database"}, "ground_state": {"method": "r²SCAN", "program": "our DFT code", "energy_above_hull_meV_per_atom": 23, "magnetic_order": "none"}, "notes_on_the_results": {"notes": ["VASP then ran DD-RSH-CAM on three of the defect's structures and on the perfect cell, with the atoms held. Those are the states that were stable in r²SCAN or might become so, and the hybrid hasn't tested any other charge. The valence-band top is the perfect cell's highest level, moved by r²SCAN's step from its k-point to the true top, and the gap of 6.8 eV is DD-RSH-CAM's by our DFT code. DD-RSH-CAM's share of exact exchange falls from 100% at short range to 30% at long range, which is the inverse of the crystal's electronic permittivity, and is half way between at 0.3 Å.", "As the Fermi level rises through the gap, the defect's charge goes from +1 to 0, then −1. (+1/0) lies 0.93 eV above the valence-band top and 5.87 eV below the conduction-band bottom. (0/−1) lies 1.06 eV above the valence-band top and 5.73 eV below the conduction-band bottom.", "Counting from the valence-band top, the study from r²SCAN's energies, in HSE06's gap of 4.9 eV, has (0/−1) at 0.79 eV. That puts (0/−1) 4.09 eV below HSE06's conduction-band bottom. That study's energy at a charge of 0 isn't plain r²SCAN's, whose self-interaction tends to spread a carrier. The trapped hole's energy is taken from its orbital, as calculated in the same structure without that carrier.", "At a charge of −1, it has 6 O at 2.12 to 2.18 Å, where Zn had 6 O at 2.13 Å. At a charge of 0, with one unpaired electron and 51% of the atoms' spin on one O, it has 6 O at 2.01 to 2.39 Å, where Zn had 6 O at 2.13 Å. At a charge of +1, it has 6 O at 1.92 to 2.26 Å, where Zn had 6 O at 2.13 Å, and lies 0.3 Å off the site, and 2 O atoms have moved 0.7 Å towards the defect's site.", "At a charge of +1, DD-RSH-CAM leaves a force of 1.5 eV/Å, net of any in the perfect cell, on an atom, so that state might gain up to some tenths of an eV by relaxing. With self-interaction taken out, the study in r²SCAN traps a hole 0.79 eV from the valence-band top, at a charge of 0. Methods can differ by half an eV or more on such a carrier, even on one structure.", "No starting structure put a second hole into the first one's distortion, so a state with two may lie lower than any here, which would deepen its level or add one.", "The charge 0 is stable by only 0.07 eV, which is within this method's error, so it may not be stable at all. In the study in r²SCAN, the last hole at a charge of +1 is bound hardly more deeply, if at all, than one that traps itself in the perfect crystal, which gains 0.35 eV with its self-interaction avoided. So it may belong or pass to the host, and that charge may not be stable. In our tests on nine oxides of Zn, Cd or main-group metals, DD-RSH-CAM's gap was always wider than the measured one, by 0.7 eV on average. So this gap may be too wide, and levels may lie nearer one edge or both than is given.", "Another form of this crystal is 1 meV per atom lower, so this one may be unstable to a distortion that this supercell can't hold."]}, "run_times": {"this_property": ["Our DFT code, r²SCAN DFPT permittivity and Born charges with their ground state (8 atoms, 120 k-points, further k-points of its own for the field's response): 16 s on 4 vCPUs (AMD EPYC).", "Our DFT code, RPA@r²SCAN dielectric matrix at one q-point with its ground state (8 atoms, 8 k-points, 675 empty bands, 150 eV screening cutoff): 6 s on 4 vCPUs (AMD EPYC).", "Our DFT code, DD-RSH-CAM single point (8 atoms, 108 k-points): 16 s on 16 vCPUs (AMD EPYC).", "Our DFT code, DD-RSH-CAM's screened stand-in single point with band energies (8 atoms, 108 k-points, bands at 4 k-points): 33 s on 16 vCPUs (AMD EPYC).", "Our DFT code, r²SCAN single point (8 atoms, 120 k-points): 6 s on 4 vCPUs (AMD EPYC).", "Our DFT code, HSE06 single point with band energies (8 atoms, 108 k-points, bands at 4 k-points): 30 s on 16 vCPUs (AMD EPYC).", "Our DFT code, r²SCAN single point with band energies (8 atoms, 256 k-points, bands at 4 k-points): 6 s on 4 vCPUs (AMD EPYC).", "Our DFT code, r²SCAN DFPT Γ-point phonons, permittivity and Born charges with their ground state (8 atoms, 120 k-points, further k-points of its own for the field's response): 13 s on 16 vCPUs (AMD EPYC).", "pydefect, finite-size charge corrections, 15 runs: 2 to 4 s each on 4 vCPUs, summing to 38 s.", "Its runs, timed or not, include those on the perfect crystal, and the semilocal search for the defect's structures."]}}